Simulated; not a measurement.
{"formula": "Ca4Ir7Sb6", "space_group": "Im-3m", "property": "electron–phonon coupling and superconductivity", "method": {"name": "Harmonic phonons and their coupling to the electrons by linear response in PBEsol, with spin–orbit coupling, and then the isotropic Eliashberg equations, with an assumed μ* of 0.13, the conventional value (arXiv:cond-mat/9604124), which we take at the phonons' root mean square energy", "program": "dft", "known_error": "In our tests on 11 heavy superconductors it gave 0.4 to 3.4 times the measured transition temperatures, and typically 0.8 times."}, "notes": ["The mesh of phonons stands for a supercell 15 Å wide. The electrons' smearing of 0.4 eV, with which the phonons were calculated, can hide a weak charge-density wave. For the sums over the Fermi surface, the phonons and their coupling were interpolated onto a much denser mesh.", "A transition temperature of zero means that none was found down to 0.1 K.", "Our own script gets the gap at 0 K, which is Δ and not 2Δ, from the isotropic transition by Mitrović's fit, the coherence length from that gap, and the penetration depth from λ and the plasma energy, as means over directions for a crystal without defects.", "It's in PBEsol since we don't run r²SCAN's linear response with spin–orbit coupling."], "caution": "Some of these results are doubtful; see the notes after them.", "structure": {"cell": {"a": 8.726}, "sites": [["Ca", "8c", 0.25, 0.25, 0.25], ["Ir", "2a", 0, 0, 0], ["Ir", "12d", 0.25, 0, 0.5], ["Sb", "12e", 0.3183, 0, 0]], "relaxed_in": "r²SCAN", "starting_structure": "a guess, made by putting other elements into another crystal's structure, and relaxing or resizing it with learned potentials"}, "values": {"electron_phonon_coupling_lambda": 0.39, "lambda_by_the_element_that_moves": {"Ca": 0.04, "Ir": 0.24, "Sb": 0.1}, "three_lowest_branches_share_of_lambda_percent": 7, "most_strongly_coupled_share_of_the_zone_that_gives_half_of_lambda_percent": 39, "superconducting_temperature_K": 0.19, "superconducting_temperature_at_other_mu_star_K": {"0.10": 0.48, "0.16": 0}, "superconducting_temperature_anisotropic_K": 0.22, "superconducting_temperature_by_mcmillans_formula_K": 0.21, "superconducting_temperature_by_allen_and_dynes_formula_K": 0.21, "superconducting_gap_meV": 0.029, "london_penetration_depth_nm": 120, "coherence_length_nm": 1200, "sommerfeld_coefficient_with_phonon_enhancement_mJ_per_K2_per_mol_of_formula_units": 27, "states_of_both_spins_at_fermi_level_per_eV_per_atom": 0.49, "plasma_energy_eV": 1.9, "root_mean_square_fermi_speed_1e6_m_per_s": 0.23, "coupling_weighted_logarithmic_mean_phonon_energy_meV": 13, "coupling_weighted_root_mean_square_phonon_energy_meV": 15, "lambda_times_mean_square_phonon_energy_meV2": 91, "phonon_energy_below_which_half_of_lambda_lies_meV": 13, "highest_phonon_energy_meV": 31}, "ground_state": {"method": "r²SCAN", "program": "dft", "energy_above_hull_meV_per_atom": 0, "magnetic_order": "none"}, "notes_on_the_results": {"notes": ["The values aren't for the structure given, but for the one to which it relaxes again in PBEsol without spin–orbit coupling, where its volume is 2.1% smaller.", "The density of states is averaged over much less than 0.1 eV, and a mean over that range differs from it.", "The anisotropic transition temperature is from equations that let the gap vary over the Fermi surface, and follow the density of states away from the Fermi level. At a quarter of that temperature, the middle 90% of the states at the Fermi level have gaps of 0.022 to 0.043 meV, a spread of 67% of their mean. With a transition under 1 K, that spread is unsure, and isn't among the values.", "With an eighth of the points on the mesh for the Fermi surface, λ comes out 2% lower, and the transition within 0.1 K. The density of states on the mesh for the Fermi surface is 4% below the converged one, so λ is probably about as much too low. The figure that is given for the states at the Fermi level is the converged one, and not the mesh's. The phonons' own mesh wasn't refined.", "The Fermi level lies on a narrow peak, where the density of states is 44% above its mean over about 0.2 eV either way. The smeared phonons don't feel that peak, and scattering would wash it out, so λ may be too high."]}, "run_times": {"this_property": ["PBEsol single point, 2 runs (17 atoms): 7 s (3×3×3 k-mesh) and 22 s (7×7×7 k-mesh) on 4 vCPUs (Intel Xeon).", "PBEsol relaxation (17 atoms, 5×5×5 k-mesh, 5 steps): 19 s on 4 vCPUs (Intel Xeon).", "PBEsol+SOC DFPT electron–phonon coupling with its ground state, Boltzmann resistivity and Eliashberg equations (17 atoms, 4×4×4 k-mesh, 2×2×2 q-mesh, 12×12×12 fine k- and q-mesh): 38 min on 60 vCPUs (Intel Xeon).", "Together these used 38 vCPU-hours."]}}